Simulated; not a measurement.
{"formula": "MgSiN2", "space_group": "I-42d", "property": "lattice thermal conductivity", "of": {"temperature_K": 600}, "method": {"name": "the phonons' Boltzmann equation with three-phonon, four-phonon and isotope scattering, and wave-like tunnelling between branches, on forces from r²SCAN", "program": "The DFT code, phono3py 4.13 and FourPhonon 1.3, with our own scripts for the force constants", "known_error": "In our test of r²SCAN near 300 K on 44 crystals that are bonded in three dimensions, it lay typically 13% above single crystals' measured values and 50% above polycrystals', and one in ten was off by a factor of 2."}, "notes": ["The crystal is taken as perfectly ordered, and any mixing of its elements on one kind of site, as in a solid solution, would usually lower the conductivity, and greatly if their masses differ widely.", "The conductivity is a mean over directions, for the perfect lattice as it is at 0 K, whether or not that survives to this temperature.", "The force constants were fitted to the forces in 140 randomly displaced supercells, with Born charges found by perturbation theory with r²SCAN.", "The strongest bonds set the cubic forces' share, which says little of a loosely held atom.", "The carriers' medians are weighted by the heat that each mode carries, and that of the free path needn't be the product of the other two. These medians follow whichever modes still carry the heat, so more scattering can raise them.", "Branches are counted from the lowest at each wavevector.", "The phonons' mesh has 1,210 wavevectors, and a listed mode's share of the heat is that of all its equivalent wavevectors together. The modes nearest Γ also stand for the longer waves that the mesh misses, so their shares, and those of the lowest frequencies, depend on the mesh.", "Tunnelling between branches is in the conductivity, and is left out of the shares of the heat and of the medians.", "The grains' walls are taken to scatter every phonon. The values by axis within one grain have the bulk crystal's tunnelling.", "Wavevectors q are in the reciprocal axes of the conventional cell.", "The remaining notes are on the crystal's structure and ground state.", "The gap in r²SCAN is typically 20 to 30% too narrow, by our tests."], "structure": {"cell": {"a": 4.592, "c": 8.012}, "sites": [["Mg", "4a", 0, 0, 0], ["Si", "4b", 0, 0, 0.5], ["N", "8d", 0.3126, 0.25, 0.125]], "relaxed_in": "r²SCAN", "starting_structure": "a calculated one from the Materials Project"}, "values": {"conductivity_W_per_m_K": 28, "conductivity_by_axis_W_per_m_K": {"a": 29, "b": 29, "c": 25}, "isotopically_pure_conductivity_W_per_m_K": 28, "conductivity_in_100_nm_grains_W_per_m_K": 18, "conductivity_by_axis_within_one_100_nm_grain_W_per_m_K": {"a": 18, "b": 18, "c": 16}, "frequency_below_which_heat_is_carried_in_100_nm_grains_cm-1": {"50%": 186, "90%": 392}, "percent_of_heat_by_the_lowest_three_branches_in_100_nm_grains": 67, "lattice_thermal_diffusivity_mm2_per_s": 8.2, "isochoric_heat_capacity_MJ_per_m3_K": 3.38, "heat_carriers": {"median_free_path_nm": 43, "median_speed_km_per_s": 5.8, "median_lifetime_ps": 6.3, "percent_of_heat_capacity_that_carries_half_the_heat": 1.5}, "frequency_below_which_heat_is_carried_cm-1": {"50%": 146, "90%": 361}, "percent_of_heat_by_frequency_cm-1": {"0 to 50": 9, "50 to 100": 22, "100 to 150": 21, "150 to 200": 18, "200 to 250": 8, "250 to 300": 6, "300 to 350": 5, "350 to 400": 5, "400 to 450": 2, "over 450": 4}, "percent_of_heat_by_branch": {"1": 31, "2": 25, "3": 21, "4": 2, "5": 5, "6": 3, "7 to 24": 13}, "modes_that_carry_the_most_heat": [{"branch": 1, "at": "q = (1/11, 0, 0)", "equivalent_wavevectors": 4, "frequency_cm-1": 35, "speed_km_per_s": 5.4, "lifetime_ps": 170, "percent_of_heat": 4.9}, {"branch": 3, "at": "q = (1/11, 0, 0)", "equivalent_wavevectors": 4, "frequency_cm-1": 67, "speed_km_per_s": 10, "lifetime_ps": 31, "percent_of_heat": 3.1}, {"branch": 2, "at": "q = (1/11, 0, 0)", "equivalent_wavevectors": 4, "frequency_cm-1": 49, "speed_km_per_s": 7.4, "lifetime_ps": 52, "percent_of_heat": 2.8}, {"branch": 3, "at": "q = (1/11, 0, 1/5)", "equivalent_wavevectors": 8, "frequency_cm-1": 116, "speed_km_per_s": 11, "lifetime_ps": 11, "percent_of_heat": 2.6}, {"branch": 1, "at": "q = (2/11, 1/11, 1/5)", "equivalent_wavevectors": 16, "frequency_cm-1": 85, "speed_km_per_s": 7.2, "lifetime_ps": 13, "percent_of_heat": 1.9}, {"branch": 2, "at": "q = (1/11, 0, 1/5)", "equivalent_wavevectors": 8, "frequency_cm-1": 78, "speed_km_per_s": 7.1, "lifetime_ps": 15, "percent_of_heat": 1.6}, {"branch": 3, "at": "q = (1/11, 1/11, 0)", "equivalent_wavevectors": 4, "frequency_cm-1": 92, "speed_km_per_s": 9.7, "lifetime_ps": 18, "percent_of_heat": 1.5}, {"branch": 3, "at": "q = (0, 0, 1/5)", "equivalent_wavevectors": 2, "frequency_cm-1": 69, "speed_km_per_s": 8.2, "lifetime_ps": 33, "percent_of_heat": 1.5}], "heat_capacity_weighted_anharmonic_linewidth_percent_of_frequency": 0.85, "cubic_forces_at_classical_thermal_displacements_percent_of_harmonic": 18, "four_phonon_percent_of_heat_carrying_phonons_scattering": 5, "tunnelling_percent_of_conductivity": 2}, "ground_state": {"method": "r²SCAN", "program": "dft", "energy_above_hull_meV_per_atom": 33, "magnetic_order": "none"}, "notes_on_the_results": {"notes": ["The conductivity would be 5% higher without four-phonon scattering, and 1% lower in the relaxation-time approximation.", "Our own correction for the longest sound waves, which phono3py's mesh samples poorly, gives 10% of the conductivity.", "By the fitted force constants, the lowest optical mode at Γ is 301 cm⁻¹, moving the atoms mostly along c, with 68% of its kinetic energy on Mg, 21% on Si and 11% on N; and the lowest mode of the waves that double the cell, at q = (1/2, 1/2, 0), is 177 cm⁻¹, with 63% of its kinetic energy on Mg, 24% on N and 13% on Si.", "A separate calculation of its harmonic spectrum, by frozen waves, found no imaginary mode at its own wavevectors.", "The remaining notes are on the crystal's structure and ground state.", "The crystal lies 33 meV per atom above another structure of this formula, one from the Materials Project in space group Pna2_1."]}, "run_times": {"this_property": ["Drawing of randomly displaced supercells: 1 s on 4 vCPUs (AMD EPYC).", "r²SCAN single point, 144 runs: from 5 s (24 atoms, 12 k-points) to 17 s (40 atoms, 16 k-points) on 4 vCPUs (AMD EPYC), summing to 24 min.", "r²SCAN DFPT permittivity and Born charges with their ground state (8 atoms, 5×5×5 k-mesh, further k-points of its own for the field's response): 11 s on 4 vCPUs (AMD EPYC).", "phono3py and FourPhonon, phonon Boltzmann transport with three-phonon scattering and randomly sampled four-phonon processes, after a fit of force constants to given forces (8 atoms, 1,210 three-phonon q-points): 2.4 min on 16 vCPUs (Intel Xeon).", "Together these used 2.2 vCPU-hours."]}}